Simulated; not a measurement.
{"formula": "AgCd2GaS4", "space_group": "I-42m", "property": "Seebeck coefficient against doping and temperature", "of": {"carriers": "electrons"}, "method": {"name": "Boltzmann equation at a constant relaxation time, on HSE06's bands with spin–orbit coupling, as our own script fitted them to its levels and r²SCAN's", "program": "The DFT code and BoltzTraP2 26.3.1", "known_error": "In our only tests with gaps over 1 eV in r²SCAN, on three oxides and TiCoSb, whose gaps reach 2.2 eV, it fell short of all 14 measured coefficients, typically by a third."}, "notes": ["BoltzTraP2 interpolated the bands from 161 k-points that symmetry leaves distinct, and misses further points near the edges by about 1 meV.", "Each mass is that of one parabolic band with as many electrons and the same conductivity or Seebeck coefficient.", "The values without an axis are for grains of all orientations side by side.", "While one sign of carrier conducts, the coefficient depends on how the relaxation time changes with energy, and not on its length. The second set of values has scattering in proportion to the density of states, which in doped crystals missed measurements by more, nearly always falling short, and sometimes had the wrong sign.", "The highest power factor is sought among the dopings of 10¹⁷ to 10²¹ per cm³ that give the coefficient the carriers' own sign, and leave the Fermi level within 0.5 eV of the gap.", "Doping only moves the Fermi level in the static crystal's bands, which is crude at 10²¹ per cm³. Phonon drag and polarons are left out, and whether the crystal can be so doped or so heated isn't calculated.", "The remaining notes are on the crystal's structure and ground state.", "r²SCAN puts Cu's and Ag's filled d levels too high, so such a compound's gap is typically 0.6 to 1.1 eV too narrow, and can close."], "caution": "Some of these results are doubtful; see the notes after them.", "structure": {"cell": {"a": 5.829, "c": 11.036}, "sites": [["Ag", "2a", 0, 0, 0], ["Cd", "4d", 0, 0.5, 0.25], ["Ga", "2b", 0, 0, 0.5], ["S", "8i", 0.2292, 0.2292, 0.3834]], "relaxed_in": "r²SCAN", "starting_structure": "a calculated one from the Alexandria database"}, "values": {"net_doping_per_cm3": [1e+18, 1e+19, 1e+20, 1e+21], "seebeck_coefficient_microvolt_per_K": {"300 K": [-278, -110, -29, null], "600 K": [-368, -182, -57, null], "900 K": [-423, -232, -84, null]}, "seebeck_coefficient_with_scattering_by_density_of_states_microvolt_per_K": {"300 K": [-228, -74, -11, null], "600 K": [-315, -134, -25, null], "900 K": [-366, -178, -40, null]}, "seebeck_coefficient_by_axis_microvolt_per_K": {"a": {"300 K": [-278, -110, -29, null], "600 K": [-368, -182, -57, null], "900 K": [-423, -232, -84, null]}, "c": {"300 K": [-278, -110, -29, null], "600 K": [-368, -182, -57, null], "900 K": [-423, -232, -84, null]}}, "conductivity_over_relaxation_time_1e18_per_ohm_m_s": {"300 K": [0.15, 1.4, 11, null], "600 K": [0.14, 1.3, 11, null], "900 K": [0.13, 1.3, 11, null]}, "conductivity_over_relaxation_time_by_axis_1e18_per_ohm_m_s": {"a": {"300 K": [0.15, 1.4, 11, null], "600 K": [0.14, 1.3, 11, null], "900 K": [0.13, 1.3, 11, null]}, "c": {"300 K": [0.15, 1.4, 11, null], "600 K": [0.14, 1.4, 11, null], "900 K": [0.13, 1.3, 11, null]}}, "fermi_level_above_the_conduction_band_bottom_eV": {"300 K": [-0.01, 0.08, 0.37, null], "600 K": [-0.09, 0.06, 0.36, null], "900 K": [-0.19, 0.01, 0.34, null]}, "conductivity_mass_in_electron_masses": {"300 K": [0.19, 0.2, 0.25, null], "600 K": [0.2, 0.21, 0.25, null], "900 K": [0.21, 0.22, 0.26, null]}, "seebeck_mass_in_electron_masses": {"300 K": [0.18, 0.19, 0.21, null], "600 K": [0.19, 0.19, 0.21, null], "900 K": [0.19, 0.2, 0.21, null]}, "highest_power_factor_over_relaxation_time_1e10_W_per_m_K2_s": {"300 K": 1.7, "600 K": 4.7, "900 K": 8.5}, "doping_at_that_power_factor_per_cm3": {"300 K": 7e+18, "600 K": 2e+19, "900 K": 4e+19}, "seebeck_coefficient_at_that_power_factor_microvolt_per_K": {"300 K": -131, "600 K": -135, "900 K": -136}, "gap_of_these_bands_eV": 2.11}, "ground_state": {"method": "r²SCAN", "program": "dft", "energy_above_hull_meV_per_atom": 1, "magnetic_order": "none"}, "notes_on_the_results": {"notes": ["The bands are r²SCAN's, corrected by a fit to HSE06's own levels at 53 k-points. Near the edges the fit misses a point that is left out of it by about 2 meV, on average.", "The bands have a gap of 2.11 eV, against a gap of 1.44 eV in r²SCAN with spin–orbit coupling.", "Within 0.3 eV of their bottom, the conduction bands have minima at Γ (one valley).", "A null Seebeck coefficient at one doping is where the Fermi level would lie over 0.5 eV beyond the gap, which wasn't calculated."]}, "run_times": {"this_property": ["r²SCAN+SOC single point with band energies, 3 runs (8 atoms, 75 k-points): from 12 s (bands at 27 k-points) to 32 s (bands at 110 k-points) on 16 vCPUs (AMD EPYC), summing to 58 s.", "r²SCAN+SOC single point with band energies, 3 runs (8 atoms, 75 k-points): from 14 s (bands at 3 k-points) to 20 s (bands at 5 k-points) on 4 vCPUs (AMD EPYC), summing to 52 s.", "Gaussian-process model of a hybrid's correction to the bands, 3 runs: 1 to 2 s each on 4 vCPUs (Intel Xeon), summing to 5 s.", "HSE06+SOC single point with band energies, 2 runs (8 atoms, 16 k-points, light settings): 77 s (bands at 20 k-points) and 3.5 min (bands at 28 k-points) on 16 vCPUs (AMD EPYC).", "BoltzTraP2, band interpolation and Boltzmann transport (8 atoms, 10 bands, 161 irreducible k-points): 8 s on 4 vCPUs (Intel Xeon).", "BoltzTraP2, band interpolation and search for valleys (8 atoms, 10 bands, 161 irreducible k-points): 8 s on 4 vCPUs (Intel Xeon).", "Together these used 97 vCPU-minutes."]}}